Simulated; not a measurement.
{"formula": "YGaO3", "space_group": "P6_3cm", "property": "vacancy", "of": {"defect": "Y vacancy", "site": ["Y", "4b", "1/3", "2/3", 0.0409], "charge": 0}, "method": {"name": "r²SCAN supercell, relaxed in a fixed cell", "program": "dft", "known_error": "In 25 pure metals the vacancy's energy was 0.3 eV from the measured one on average and up to 1.1 eV off, and five vacancies other than O's in compounds with a gap were 0.2 to 1.1 eV too low; no alloy or metallic compound was checked, and of magnetic compounds only two oxides, whose O vacancies were 0.3 and 0.9 eV too high."}, "notes": ["It is in a supercell of 90 atoms that repeats every 10.5 Å.", "In the compound the chemical potential of Y is at most its element's, and wherever it is lower, the vacancy costs less by as much.", "Only the neutral defect was calculated, though in a crystal with a gap a charged one may cost less.", "An element's sites are numbered in the order in which the structure lists them.", "The remaining notes are on the crystal's structure and ground state.", "A real form can lie above another if it is made at high pressure or temperature. DFT can also misrank two forms, as r²SCAN puts rutile above anatase, and hcp Co above bcc.", "The gap in r²SCAN is typically 20 to 30% too narrow, by our tests."], "caution": "Some of these results are doubtful; see the notes after them.", "structure": {"cell": {"a": 6.052, "c": 11.622}, "sites": [["Y", "2a", 0, 0, 0], ["Y", "4b", "1/3", "2/3", 0.0409], ["Ga", "6c", 0.3343, 0, 0.2743], ["O", "2a", 0, 0, 0.2957], ["O", "4b", "1/3", "2/3", 0.2566], ["O", "6c", 0.3071, 0, 0.1124], ["O", "6c", 0.3591, 0, 0.4353]], "relaxed_in": "r²SCAN", "starting_structure": "a calculated one from the Materials Project"}, "values": {"formation_energy_with_its_atom_put_in_its_element_eV": 14.42, "the_same_with_no_atom_moved_eV": 15.9, "element_as": "hcp Y (space group P6_3/mmc, ferromagnetic in r²SCAN, unlike the real metal; the moments lower that metal by about 40 meV per Y atom)", "change_of_net_moment_muB": 1.0}, "ground_state": {"method": "r²SCAN", "program": "dft", "energy_above_hull_meV_per_atom": 38, "magnetic_order": "none"}, "notes_on_the_results": {"notes": ["Of the sites that DFT relaxed, the cheapest is Y2.", "Relaxing moves the nearest atoms: 7 O by between 0.53 Å inwards and 0.46 Å outwards. That counts only the distance from the site, and the whole move is up to 1.04 Å. The distances that shorten by 0.4 Å or more, to under 3.6 Å, are 2 O–Y from 3.30 to 2.42 Å, 1 O–Y from 3.30 to 2.54 Å, 1 O–O from 3.37 to 1.32 Å, 1 O–Y from 3.30 to 2.68 Å, 1 O–Y from 3.95 to 3.20 Å, 1 O–Y from 4.29 to 3.30 Å and 15 more, which may include new bonds. Further out, 2 O move by 0.7 to 1.0 Å.", "The crystal's gap in r²SCAN is 3.68 eV, and the vacancy leaves 3.0 electrons in it, about 0.4 eV above the valence band, and 1.0 empty states in it, about 1.8 eV above the valence band. Further filled levels lie up to about 0.2 eV above the valence band.", "Many real oxides, nitrides and halides trap a hole on one or two anions beside a cation's vacancy, and a functional without exact exchange tends to spread it. So such a vacancy's empty levels may lie much deeper in the gap, and nothing here shows that it is a shallow acceptor.", "A learned potential (PET-OMat) gave DFT its first guesses. It also pushed the atoms around this vacancy to look for other minima, and the lowest that it reached in that way led DFT to a higher form. Eight further starting structures for DFT had a new bond between two of the vacancy's anions. One of those gave the lowest form. Also relaxed: Y2 from a pushed guess, 0.11 eV higher (its largest move is O's 1.57 Å, its shortest new contact is O–O at 1.35 Å and its highest filled level lies about 0.4 eV above the valence band); Y1 from a starting structure with bonded anions, 0.11 eV higher (its largest move is O's 1.47 Å, its shortest new contact is O–O at 1.35 Å and its highest filled level lies about 0.4 eV above the valence band); Y2 from a starting structure with bonded anions, 0.25 eV higher (its largest move is O's 1.61 Å, its shortest new contact is O–O at 1.35 Å and its highest filled level lies about 0.5 eV above the valence band); Y1 from a pushed guess, 0.28 eV higher; Y2 from a starting structure with bonded anions, 0.66 eV higher; Y2 from its first guess, 0.81 eV higher; Y1 from a starting structure with bonded anions, 0.91 eV higher; Y1 from its first guess, 1.01 eV higher; Y1 from a starting structure with bonded anions, 1.55 eV higher.", "The remaining notes are on the crystal's structure and ground state.", "Another structure of this formula, one built by analogy in space group Pnma, lies 7 meV per atom below the crystal."]}, "run_times": {"this_property": ["The learned potential PET-OMat, relaxations of a supercell with a vacancy (89 atoms, 2 defect positions): 53 s on 16 vCPUs (Intel Xeon).", "r²SCAN relaxation in a fixed cell, 25 runs (2×2×2 k-mesh): from 28 s (89 atoms, 5 steps) to 4.7 min (89 atoms, spin-polarised, 13 steps) on 16 vCPUs (AMD EPYC), summing to 43 min.", "r²SCAN single point, 33 runs: from 28 s (89 atoms, 2×2×2 k-mesh, spin-polarised) to 3.3 min (89 atoms, 3×3×3 k-mesh, spin-polarised) on 16 vCPUs, summing to 38 min.", "r²SCAN single point, 2 runs (30 atoms): 14 s (24 k-points) and 28 s (81 k-points) on 4 vCPUs (AMD EPYC).", "Together these used 22 vCPU-hours.", "Its runs, timed or not, include those on the perfect crystal, but not any shared ones behind its element's energy."]}}